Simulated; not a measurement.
{"formula": "La5Al4Br4", "space_group": "I4/mcm", "property": "optical response and colour of a metal", "method": {"name": "r²SCAN+rVV10", "program": "dft", "known_error": "In our tests on 21 metals, its reflectance near 633 nm missed the measured one by 4 percentage points in the median, but by 19 to 28 in copper, TiN and AuAl₂, and in an earlier test by 38 in VN."}, "notes": ["The spectrum is that of independent particles, without local fields or spin–orbit coupling. The free electrons' damping isn't calculated, but taken as 0.1 eV. The transitions between bands are smeared by 0.1 eV, and their lifetimes, which would smooth peaks and dips, are left out.", "A reflectance is a flat surface's at normal incidence, and the colour is that of its mirror reflection in daylight. They and ε are means over polarisations. The film is free-standing and has that mean ε, and the sunlight is AM1.5G. The sphere is far smaller than the wavelength, and a value for a range is a mean over photon energy. The dip is the lowest clear local minimum from 390 to 750 nm, and its place is only rough.", "r²SCAN+rVV10 misplaces the f levels of La, so the transitions from or to them are unreliable.", "The lowest plasmon is taken as the first energy at which ε₁ rises through zero with an ε₂ under 2, or under 5 if that zero is sharp. The strongest peak of energy loss can lie far higher. Over 8 eV ε₁ often grazes zero, so the plasmon can be many eV wide, and another zero could have counted. Its energy hasn't been tested against measurement."], "values": {"unscreened_plasma_energy_of_free_electrons_eV": 1.73, "least_unscreened_plasma_energy_over_polarisations_eV": 1.49, "polarisation_of_plasmon_and_onset": "across c", "lowest_plasmon_eV": 11.21, "interband_onset_eV": null, "reflectance_percent": {"450 nm": 43, "550 nm": 48, "633 nm": 43, "650 nm": 43}, "permittivity_at_633_nm": {"ε1": 3.3, "ε2": 14}, "dip_in_reflectance": {"wavelength_nm": 650, "reflectance_percent": 43}, "interband_ε2": {"0.5 eV": 49, "0.75 eV": 19, "1 eV": 15, "1.25 eV": 16, "1.5 eV": 15, "2 eV": 14, "3 eV": 7.6, "5 eV": 5.0}, "colour_CIELAB": {"L*": 74, "a*": -4, "b*": 4, "C*": 6}, "sunlight_absorbed_by_an_opaque_piece_percent": 53, "daylight_through_a_10_nm_film_percent": 33, "width_of_hyperbolic_range_eV": 0.0, "absorption_of_a_small_sphere_in_water_um2_per_um3": {"400 to 700 nm": 23, "700 to 1350 nm": 7.3}, "mean_interband_ε2_from_800_to_2500_nm": 20}, "structure": {"cell": {"a": 8.298, "c": 20.069}, "sites": [["La", "4a", 0, 0, 0.25], ["La", "16l", 0.1615, 0.6615, 0.1132], ["Al", "16l", 0.1422, 0.6422, 0.2799], ["Br", "8f", 0, 0, 0.0924], ["Br", "8h", 0.3566, 0.8566, 0]], "relaxed_in": "r²SCAN+rVV10", "starting_structure": "a measured one from the Crystallography Open Database"}, "ground_state": {"method": "r²SCAN+rVV10", "program": "dft", "energy_above_hull_meV_per_atom": 0, "magnetic_order": "none"}, "notes_on_the_results": {"notes": ["The free electrons' plasma energy is 1.73 eV (1.8 across c and 1.5 along c). The plasmon is given for light polarised across c, where the crystal conducts best. That polarisation's ε₁ first rises through zero at 0.92 eV, but with an ε₂ of 17 that is too damped to count as a plasmon. The lowest zero that is sharp, or has little loss, is the plasmon at 11.21 eV.", "Up to 8 eV, the mean ε₂ of the transitions between bands has a local peak of 6.0 at 5.9 eV. For light polarised across c, the ε₂ of the transitions between bands is already over 1 at 0.3 eV, the lowest energy that is looked at, so no onset is given. A clear window, in which it stays under 1 just above the plasmon, is looked for only where the plasmon lies under 5 eV.", "At 633 nm, by axis, ε is 2.4 + 15i across c and 5.1 + 10i along c. Depending on the polarisation, it reflects 47% across c and 36% along c, a contrast of 10 points by the unrounded values.", "Between 0.5 and 5 eV, a small sphere of it in water absorbs with its most prominent peak at 3.56 eV, where its cross-section for each volume is 50 μm² per μm³ and ε is −0.26 + 5.2i for the polarisation that absorbs most. The sphere's plasmon needs ε₁ near −3.5 and a small ε₂.", "From 2.09 eV to 2.63 eV, ε₁ is negative for one polarisation and positive for another, and that is the widest of several such stretches. But to count as hyperbolic it has to be larger in size than ε₂ in both, and no such range is 0.05 eV wide. Within that stretch it comes nearest at 2.40 eV, where ε is −3.0 + 11i across c and 5.6 + 14i along c."]}, "run_times": {"this_property": ["r²SCAN+rVV10 single point with independent-particle optics (26 atoms, 147 k-points, 309 empty bands): 56 min on 16 vCPUs (AMD EPYC)."]}}